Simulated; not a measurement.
{"formula": "LaCoRuGa2", "space_group": "I-4m2", "property": "relaxed structure and formation energy", "method": {"name": "r²SCAN", "program": "dft", "known_error": "On magnetic metals in our tests, it missed measured formation enthalpies by 0.08 eV per atom and volumes by 2% on average. Its competing phases and elements may have used any of our builds. Put on one zero, their energies agreed within 0.13 meV per atom in nine of ten, but about one magnetic run in fifty ended in another state."}, "notes": ["A learned potential took the relaxation's first steps, and DFT finished it. No distortion of lower symmetry was looked for, except any that an order of spins or orbitals brings, so the crystal may be unstable against one.", "The hull is built from a list of measured and predicted phases of these elements, in the same method. Most of those were relaxed by a learned potential and then loosely by DFT, which in a few left the potential's cell as it was.", "In our tests the cohesive energies of 22 transition metals missed by 0.4 eV per atom on average, and a compound carries its elements' errors in proportion.", "The states at the Fermi level are averaged over about 0.1 eV.", "Our list of phases has no other structure of this formula, so none was compared.", "r²SCAN puts the magnetic metals Cr, Fe and Co too low in energy beside many of their compounds, so one that has been made can seem unstable, most of all where that element is among its competing phases. In our tests, the formation energies of CoSb, Co₂P, Zr₂Co, HfCo₂, FeGe, FeSi and Cr₃Si lay about 0.1 to 0.2 eV per atom above measured ones, but those of Pt's alloys with Cr or Fe (CrPt₃, FePt, FePt₃ and Fe₃Pt) lay about as far below.", "r²SCAN can give a metal moments that are too large, or that the real one lacks, and can choose the wrong order."], "values": {"formation_energy_eV_per_atom": -0.402, "energy_above_hull_meV_per_atom": 112, "cohesive_energy_eV_per_atom": 4.53, "band_gap_eV": 0.0, "states_at_fermi_level_per_eV_per_atom": 0.32, "unenhanced_sommerfeld_coefficient_mJ_per_K2_per_mol_of_atoms": 0.74, "density_g_per_cm3": 8.01, "volume_Å3_per_atom": 18.16, "magnetic_order": "ferrimagnetic", "kind_of_order_is_decided_in_this_method": true, "net_moment_μB_per_formula_unit": 0.04, "dimensions_of_bonding": 3, "is_polar": false, "nearest_neighbours_Å": {"Co–Ga": 2.42, "Ru–Ga": 2.42, "La–Co": 3.25}, "neighbours": {"La": "4 Co at 3.25 Å, 4 Ru at 3.25 Å and 10 Ga (8 at 3.34 and 2 at 3.50 Å)", "Co": "4 Ga at 2.42 Å, 4 Ru at 3.07 Å and 4 La at 3.25 Å", "Ru": "4 Ga at 2.42 Å, 4 Co at 3.07 Å and 4 La at 3.25 Å", "Ga": "2 Co at 2.42 Å, 2 Ru at 2.42 Å, 1 Ga at 2.66 Å and 5 La (4 at 3.34 and 1 at 3.50 Å)"}, "lowest_mixture_of_other_formulas": [{"formula": "LaRuGa2", "space_group": "Pnma", "share_of_atoms": 0.8, "formation_energy_eV_per_atom": -0.643, "structure_is_from": "OQMD"}, {"formula": "Co", "share_of_atoms": 0.2}], "energy_above_that_mixture_meV_per_atom": 112}, "structure": {"cell": {"a": 4.336, "c": 9.661}, "sites": [["La", "2a", 0, 0, 0], ["Co", "2c", 0, 0.5, 0.25], ["Ru", "2d", 0, 0.5, 0.75], ["Ga", "4e", 0, 0, 0.3622]], "relaxed_in": "r²SCAN", "before_relaxation": {"source": "a calculated one from the Alexandria database", "space_group": "I-4m2", "cell": {"a": 4.354, "c": 9.7}, "sites": [["La", "2a", 0, 0, 0], ["Co", "2c", 0, 0.5, 0.25], ["Ru", "2d", 0, 0.5, 0.75], ["Ga", "4e", 0, 0, 0.3636]]}}, "notes_on_the_results": {"notes": ["The formation energy is relative to double hcp La, ferromagnetic fcc Co (lower in r²SCAN than its usual form), hcp Ru and α-Ga."]}, "run_times": {"relaxation_and_ground_state": ["The learned potential PET-OMat, first guess at the structure, which DFT may not use (5 atoms): 10 s on 4 vCPUs (AMD EPYC).", "r²SCAN single point (5 atoms, 128 k-points, spin-polarised): 22 s on 4 vCPUs (AMD EPYC).", "r²SCAN relaxation (5 atoms, 400 k-points, spin-polarised, 5 steps): 28 s on 4 vCPUs (AMD EPYC).", "r²SCAN single point, 12 runs: from 7 s (5 atoms, 400 k-points, light settings) to 42 s (10 atoms, 216 k-points, spin-polarised, light settings) on 4 vCPUs (AMD EPYC), summing to 4.4 min.", "r²SCAN single point, 4 runs (spin-polarised): from 14 s (10 atoms, 256 k-points, light settings) to 49 s (20 atoms, 100 k-points, light settings) on 16 vCPUs (AMD EPYC), summing to 2.0 min.", "r²SCAN single point with band energies (5 atoms, 1,024 k-points, bands at 210 k-points, spin-polarised): 16 s on 16 vCPUs (AMD EPYC).", "Together these used 58 vCPU-minutes."]}}